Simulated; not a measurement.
{"formula": "CaZn2Si2", "space_group": "I4/mmm", "property": "Bader charges", "method": {"name": "r²SCAN, with Bader's analysis of the density", "program": "our DFT code", "known_error": "In our tests on over 100 crystals, our DFT code's and VASP's mean charges of an element differed by 0.01 e in the median, and by about 0.3 e at most, in perchlorates, where our DFT code's match a calculation with all the electrons."}, "notes": ["A Bader charge is not an oxidation state: in a salt it's usually smaller, and in an alloy it also counts how the atoms share the space.", "Our own script averages the atoms' charges, and gives any maximum of the density on a bond between two like atoms of a non-metal or metalloid to those atoms.", "Electrons between the atoms, as in an electride, count as an atom's unless the density has a maximum there."], "structure": {"cell": {"a": 4.208, "c": 10.102}, "sites": [["Ca", "2a", 0, 0, 0], ["Zn", "4d", 0, 0.5, 0.25], ["Si", "4e", 0, 0, 0.3842]], "relaxed_in": "r²SCAN", "starting_structure": "a calculated one from the Materials Project"}, "values": {"mean_charges_e": {"Ca": 1.41, "Zn": 0.04, "Si": -0.74}, "mean_basin_volumes_Å3": {"Ca": 13.8, "Zn": 15.9, "Si": 21.9}}, "ground_state": {"method": "r²SCAN", "program": "our DFT code", "energy_above_hull_meV_per_atom": 10, "magnetic_order": "none"}, "run_times": {"this_property": ["Our DFT code, r²SCAN single point with Bader charges (5 atoms, 972 k-points): 5 s on 4 vCPUs (AMD EPYC)."]}}